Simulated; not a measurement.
{"material": "amorphous SiO₂/largely crystalline HfO₂ with an oxide layer of 75% Nb and 25% Sc", "family": "dipole layers between amorphous silica and largely crystalline hafnia", "design": {"dopant": "Sc", "codopant": "Nb", "share": 75}, "added_cations_1e14_per_cm2": {"Nb": 5.44, "Sc": 1.81}, "method": "Learned potentials made this structure. NEP89 quenched the two films, and PET-MAD relaxed them, and then, with every mass set to 25 u, melted the middle of the stack at 5000 K, held it at 3200 K for 4.5 ps, cooled it to 1400 K in 9 ps and then to 100 K, and relaxed it. r²SCAN at 500 eV (PAW, Γ point, dipole correction) then relaxed it for up to 12 steps, towards 0.12 eV/Å. Atoms tagged 0 stayed where the potentials put them, and those tagged 2 moved as one body. The undoped stacks' and crystalline oxides' values were calculated beforehand in the DFT code, with the same PAW files. A threshold shift is the vacuum step of a blank, which is the same stack with a layer of HfO₂, less this stack's.", "check_against_measurements": "This method missed its check: for six elements, differences between mean shifts were 0.32 V off, where 0.25 was allowed and predicting no change gives 0.44. That supports a large change's direction, and not its size. The other quantities are unchecked. No measured shift was compared for Nb. Measured with Sc alone, in other stacks: −0.05 V for a whole film of its oxide, with fixed charge taken out (Adachi et al., ECS Transactions 11(4), 157, 2007).", "limits": "There is no silicon channel, gate metal or fixed charge, and the layer was put at the interface by hand. The potentials have no explicit long-range electrostatics. PET-MAD's energies favour large dipoles more than r²SCAN's do, so it probably exaggerates differences between layers. The slab's free faces can set its gap. The melt's height is fixed by an assumed volume for each oxide, which the added thickness mostly repeats.", "note": "This is one small glass. Its step scatters from glass to glass by 0.6 to 1.2 V, depending on the layer, so only the mean of many is a prediction. A state's shares are as the DFT code divides it among the atoms, and another division would give other shares.", "zero_of_the_shifts": "The blank only adds HfO₂ to HfO₂, which should shift nothing, yet its vacuum step lies 0.26 ± 0.05 V from that of the stack with no layer, for an unknown cause. So the zero of these shifts is unsure by about that much, and those from the blank were mostly more negative than the measured ones. This layer's mean shift is negative from the blank and positive from the stack with no layer, so the calculation doesn't show which way it moves a threshold.", "threshold_shift_of_all_cells_V": {"mean": -0.205, "standard_error": 0.066, "cells": 126, "mean_from_the_stack_with_no_layer": 0.056}, "r2SCAN": {"vacuum_step_hafnia_less_silica_eV": -2.094, "slab_gap_eV": 3.058, "highest_filled_state_shares": {"Si": 0.04, "O": 0.95, "Hf": 0.0, "Nb": 0.0, "Sc": 0.01}, "lowest_empty_state_shares": {"Si": 0.0, "O": 0.31, "Hf": 0.07, "Nb": 0.62, "Sc": 0.0}, "threshold_shift_V": 0.401, "largest_force_left_eV_per_angstrom": 0.093, "dopants": {"Nb": {"effective_coordination_number": 4.58, "oxygen_bond_angstrom": 1.911, "share_of_its_oxygens_on_Si": 0.26, "share_of_its_oxygens_on_Hf": 0.48}, "Sc": {"effective_coordination_number": 5.15, "oxygen_bond_angstrom": 2.076, "share_of_its_oxygens_on_Si": 0.36, "share_of_its_oxygens_on_Hf": 0.45}}, "Si_O_Si_bridges": 42, "oxygens_on_one_Si": 12, "O_O_bonds": 0}, "structure_from_the_learned_potentials": {"cell_angstrom": [10.5, 10.5, 29.0], "elements": "Si O O O O O Si O O O O O Si Si O Si O O O Si O O O Si O Si Si Si O O Si Si O Si Si Si O O O Si Si O Si O O Si O O O O O Si O Si O O O O Si O Si O Si O O O O O O O O O O O O O O O Hf Hf O O O O O Hf Hf Hf Hf O O O O O O O Hf O Hf Hf O Hf O Hf Hf O O O O O Hf O O O O O O Hf O O O Hf O O Hf Hf O Hf O O Hf O Hf Hf O Hf O O O O O O Hf Hf O Nb O Sc O O Nb O O O O O O O Nb O O O O Nb Nb Nb Sc O O O", "tags": "11011111001111111000010010000111011000100000100000101010101000101110011111122212122121211121221121222221222111211212211212111112221221221112221111111111111111111111111111", "positions_angstrom": [[0.469, 1.723, 11.385], [5.817, 1.574, 15.778], [5.498, 1.942, 7.571], [7.114, 5.177, 11.294], [7.892, 9.762, 12.701], [3.689, 7.287, 9.999], [2.433, 6.619, 9.248], [7.514, 1.69, 13.55], [8.62, 5.064, 6.472], [3.021, 6.167, 7.778], [2.967, 9.339, 12.857], [6.047, 0.963, 11.617], [4.731, 8.515, 10.319], [6.714, 0.373, 13.004], [0.756, 10.367, 14.68], [5.964, 4.878, 12.438], [3.623, 1.353, 12.176], [2.45, 4.68, 5.569], [6.457, 4.384, 7.8], [3.416, 8.642, 6.033], [3.221, 0.674, 7.211], [8.301, 5.818, 8.977], [1.993, 8.897, 6.828], [6.089, 3.212, 6.749], [6.85, 4.752, 13.846], [8.752, 9.887, 7.094], [2.376, 6.126, 6.263], [6.188, 8.374, 7.583], [5.011, 3.895, 5.746], [4.207, 1.946, 9.738], [0.868, 4.717, 11.272], [2.935, 10.47, 11.655], [9.232, 0.253, 5.794], [8.434, 5.746, 10.567], [6.488, 5.585, 15.215], [0.744, 7.982, 7.355], [3.233, 3.182, 7.564], [9.786, 8.64, 7.266], [1.145, 7.578, 8.892], [7.53, 5.58, 7.587], [8.826, 3.444, 6.373], [0.48, 1.343, 7.412], [0.002, 1.269, 5.852], [3.533, 9.895, 5.002], [1.834, 5.43, 10.197], [3.462, 3.5, 5.965], [7.404, 2.807, 5.901], [4.726, 8.61, 6.966], [8.807, 0.345, 8.413], [3.287, 2.171, 5.058], [5.224, 3.502, 11.853], [3.953, 1.818, 8.113], [0.154, 8.779, 12.421], [2.821, 0.724, 5.605], [6.4, 3.621, 18.183], [9.991, 2.781, 5.445], [5.489, 8.441, 11.716], [9.069, 2.975, 7.915], [4.824, 2.015, 11.296], [6.768, 6.92, 7.165], [9.789, 1.638, 8.472], [0.836, 6.633, 6.425], [9.046, 2.013, 13.893], [7.237, 9.408, 6.92], [3.709, 9.814, 10.384], [1.442, 0.446, 11.259], [10.138, 1.819, 10.01], [3.229, 7.18, 5.351], [1.272, 0.677, 5.091], [9.773, 4.884, 10.944], [5.751, 10.094, 14.094], [5.904, 8.578, 9.168], [0.953, 5.468, 20.215], [8.882, 5.487, 20.3], [8.931, 1.529, 20.314], [10.06, 5.353, 23.949], [2.003, 5.359, 23.988], [7.571, 3.611, 22.18], [5.17, 3.13, 16.767], [0.855, 0.103, 23.568], [6.176, 9.235, 19.955], [10.097, 3.603, 21.991], [2.004, 8.852, 23.988], [4.33, 9.544, 17.808], [4.805, 5.365, 23.93], [0.23, 0.161, 20.009], [3.435, 8.858, 22.453], [10.255, 3.7, 19.821], [2.355, 2.111, 18.445], [1.277, 6.891, 18.218], [4.806, 1.864, 23.931], [1.309, 3.927, 18.315], [10.097, 7.105, 21.992], [4.846, 7.11, 21.971], [3.77, 3.862, 18.264], [0.987, 8.716, 19.946], [8.688, 5.361, 22.476], [6.15, 5.355, 20.014], [8.688, 1.861, 22.475], [0.855, 7.106, 23.57], [7.573, 7.113, 22.18], [6.096, 0.113, 23.563], [4.805, 8.862, 23.927], [2.528, 8.653, 18.499], [0.857, 3.604, 23.57], [2.317, 0.105, 22.17], [4.845, 3.608, 21.975], [3.723, 8.782, 20.315], [9.283, 1.348, 15.37], [3.588, 5.097, 20.391], [6.098, 3.612, 23.563], [5.153, 4.839, 15.776], [6.579, 7.119, 18.264], [7.245, 5.362, 23.993], [3.713, 2.009, 20.278], [2.32, 3.608, 22.173], [10.06, 8.861, 23.947], [7.617, 7.995, 16.755], [9.356, 8.795, 16.018], [2.007, 1.854, 23.988], [9.385, 3.608, 14.041], [6.098, 7.112, 23.56], [0.96, 2.055, 19.99], [9.089, 6.762, 13.875], [5.324, 7.34, 19.823], [7.695, 5.261, 18.484], [3.968, 8.628, 15.285], [3.436, 1.857, 22.456], [7.248, 1.864, 23.998], [7.569, 0.114, 22.181], [5.157, 3.563, 19.886], [7.245, 8.864, 23.994], [3.436, 5.36, 22.455], [4.58, 0.144, 19.661], [2.317, 7.108, 22.168], [8.687, 8.863, 22.474], [8.923, 8.974, 20.316], [7.164, 9.775, 17.467], [6.193, 1.383, 19.63], [4.844, 0.111, 21.974], [10.065, 1.854, 23.944], [10.096, 0.101, 21.989], [10.152, 7.19, 19.825], [7.701, 10.485, 19.322], [7.66, 5.554, 16.364], [9.041, 8.26, 12.607], [10.008, 1.535, 12.673], [0.261, 7.392, 16.475], [1.437, 9.13, 16.82], [0.294, 5.408, 15.828], [10.398, 0.202, 16.365], [1.032, 5.322, 12.797], [1.245, 3.152, 11.441], [4.965, 6.069, 12.833], [4.139, 1.479, 17.616], [8.682, 7.283, 11.05], [9.141, 7.038, 18.018], [3.733, 6.885, 18.553], [2.196, 9.153, 14.623], [1.337, 7.543, 14.719], [1.104, 1.454, 17.004], [6.434, 7.263, 15.064], [9.683, 0.031, 18.27], [4.721, 0.014, 16.022], [10.213, 5.277, 14.153], [2.413, 5.389, 18.931], [5.053, 7.972, 13.545], [2.292, 0.139, 19.12], [3.193, 0.52, 15.302], [9.058, 3.825, 18.346]]}, "structure_after_r2SCAN": {"cell_angstrom": [10.5, 10.5, 29.0], "elements": "Si O O O O O Si O O O O O Si Si O Si O O O Si O O O Si O Si Si Si O O Si Si O Si Si Si O O O Si Si O Si O O Si O O O O O Si O Si O O O O Si O Si O Si O O O O O O O O O O O O O O O Hf Hf O O O O O Hf Hf Hf Hf O O O O O O O Hf O Hf Hf O Hf O Hf Hf O O O O O Hf O O O O O O Hf O O O Hf O O Hf Hf O Hf O O Hf O Hf Hf O Hf O O O O O O Hf Hf O Nb O Sc O O Nb O O O O O O O Nb O O O O Nb Nb Nb Sc O O O", "tags": "11011111001111111000010010000111011000100000100000101010101000101110011111122212122121211121221121222221222111211212211212111112221221221112221111111111111111111111111111", "positions_angstrom": [[0.495, 1.692, 11.319], [5.74, 1.577, 15.469], [5.498, 1.942, 7.571], [7.098, 4.936, 11.079], [7.941, 9.75, 12.605], [3.693, 7.269, 9.995], [2.434, 6.616, 9.232], [7.485, 1.686, 13.348], [8.62, 5.064, 6.472], [3.021, 6.167, 7.778], [2.926, 9.211, 12.662], [6.027, 0.873, 11.485], [4.727, 8.51, 10.248], [6.725, 0.315, 12.862], [0.716, 10.28, 14.404], [5.968, 4.776, 12.258], [3.623, 1.234, 12.142], [2.45, 4.68, 5.569], [6.457, 4.384, 7.8], [3.416, 8.642, 6.033], [3.221, 0.674, 7.211], [8.366, 5.828, 8.942], [1.993, 8.897, 6.828], [6.089, 3.212, 6.749], [6.893, 4.703, 13.634], [8.752, 9.887, 7.094], [2.376, 6.126, 6.263], [6.188, 8.374, 7.583], [5.011, 3.895, 5.746], [4.155, 1.915, 9.725], [0.917, 4.663, 11.208], [2.918, 10.401, 11.525], [9.232, 0.253, 5.794], [8.429, 5.649, 10.525], [6.497, 5.559, 14.962], [0.744, 7.982, 7.355], [3.233, 3.182, 7.564], [9.786, 8.64, 7.266], [1.148, 7.58, 8.896], [7.53, 5.58, 7.587], [8.826, 3.444, 6.373], [0.48, 1.343, 7.412], [0.002, 1.269, 5.852], [3.533, 9.895, 5.002], [1.852, 5.386, 10.126], [3.462, 3.5, 5.965], [7.404, 2.807, 5.901], [4.726, 8.61, 6.966], [8.807, 0.345, 8.413], [3.287, 2.171, 5.058], [5.169, 3.403, 11.818], [3.953, 1.818, 8.113], [0.134, 8.64, 12.161], [2.821, 0.724, 5.605], [6.334, 3.545, 17.847], [9.991, 2.781, 5.445], [5.495, 8.493, 11.638], [9.069, 2.975, 7.915], [4.796, 1.928, 11.249], [6.768, 6.92, 7.165], [9.789, 1.638, 8.472], [0.836, 6.633, 6.425], [9.007, 1.998, 13.727], [7.237, 9.408, 6.92], [3.707, 9.802, 10.24], [1.442, 0.406, 11.13], [10.108, 1.848, 10.0], [3.229, 7.18, 5.351], [1.272, 0.677, 5.091], [9.808, 4.871, 10.95], [5.766, 10.028, 13.96], [5.934, 8.561, 9.157], [0.894, 5.392, 19.907], [8.826, 5.421, 19.975], [8.884, 1.466, 20.002], [10.001, 5.271, 23.624], [1.944, 5.277, 23.663], [7.512, 3.529, 21.855], [5.082, 3.122, 16.439], [0.796, 0.022, 23.244], [6.132, 9.186, 19.653], [10.038, 3.521, 21.667], [1.945, 8.77, 23.663], [4.296, 9.465, 17.528], [4.746, 5.283, 23.605], [0.204, 0.064, 19.704], [3.376, 8.776, 22.129], [10.195, 3.601, 19.496], [2.306, 2.027, 18.14], [1.238, 6.819, 17.916], [4.747, 1.782, 23.607], [1.245, 3.83, 18.032], [10.038, 7.023, 21.667], [4.787, 7.028, 21.646], [3.695, 3.802, 17.93], [0.954, 8.624, 19.65], [8.629, 5.279, 22.151], [6.076, 5.265, 19.695], [8.629, 1.779, 22.151], [0.796, 7.024, 23.246], [7.514, 7.031, 21.856], [6.037, 0.031, 23.239], [4.746, 8.78, 23.603], [2.496, 8.565, 18.203], [0.798, 3.522, 23.246], [2.258, 0.023, 21.845], [4.786, 3.526, 21.65], [3.682, 8.706, 20.003], [9.212, 1.298, 15.185], [3.516, 5.006, 20.071], [6.039, 3.53, 23.238], [5.132, 4.867, 15.506], [6.568, 7.079, 18.001], [7.186, 5.281, 23.668], [3.651, 1.941, 19.968], [2.261, 3.526, 21.848], [10.001, 8.779, 23.623], [7.58, 7.972, 16.486], [9.304, 8.778, 15.717], [1.948, 1.772, 23.663], [9.367, 3.578, 13.889], [6.039, 7.03, 23.235], [0.91, 1.962, 19.68], [9.194, 6.712, 13.886], [5.278, 7.268, 19.513], [7.629, 5.176, 18.193], [3.922, 8.534, 15.092], [3.378, 1.775, 22.131], [7.189, 1.782, 23.673], [7.51, 0.032, 21.857], [5.105, 3.458, 19.56], [7.186, 8.782, 23.669], [3.377, 5.278, 22.131], [4.536, 0.078, 19.361], [2.258, 7.026, 21.844], [8.628, 8.781, 22.15], [8.877, 8.898, 19.999], [7.095, 9.752, 17.171], [6.138, 1.344, 19.359], [4.785, 0.029, 21.65], [10.006, 1.773, 23.62], [10.037, 0.019, 21.664], [10.106, 7.119, 19.514], [7.655, 10.44, 19.036], [7.646, 5.522, 16.118], [9.043, 8.206, 12.581], [10.038, 1.485, 12.596], [0.186, 7.318, 16.201], [1.376, 9.052, 16.542], [0.372, 5.292, 15.699], [10.361, 0.125, 16.079], [1.15, 5.244, 12.724], [1.304, 3.1, 11.359], [4.998, 6.004, 12.618], [4.137, 1.415, 17.357], [8.483, 7.146, 11.157], [9.11, 7.018, 17.712], [3.696, 6.802, 18.261], [2.165, 9.05, 14.434], [1.313, 7.441, 14.484], [1.099, 1.365, 16.696], [6.451, 7.23, 14.799], [9.65, -0.052, 17.982], [4.707, -0.024, 15.779], [10.288, 5.194, 14.027], [2.346, 5.306, 18.625], [4.996, 7.881, 13.373], [2.254, 0.056, 18.821], [3.164, 0.428, 15.054], [8.984, 3.738, 18.037]]}, "run_times": ["melt and quench of 2 cells with the learned potential PET-MAD, 64 runs (170 atoms): 2,147 to 6,907 s each on 4 vCPUs (AMD EPYC, Intel Xeon).", "r²SCAN relaxation, 126 runs (170 atoms): 148 to 974 s each on 16 vCPUs (AMD EPYC, Intel Xeon).", "HSE06 single point, 4 runs (170 atoms): 543 to 800 s each on 16 vCPUs (AMD EPYC, Intel Xeon)."]}